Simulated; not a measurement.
{"formula": "Ca4CuIn12", "space_group": "Im-3m", "property": "orbital make-up of the electronic states", "method": {"name": "r²SCAN, with Löwdin's projections of the states", "program": "our DFT code", "known_error": "In our tests on 61 crystals, our DFT code and VASP agreed within 0.05 eV on a centre and 1 point on a share nine times in ten, but another choice of orbitals often changes a share by 10 to 60% of itself, and typically moves a centre by 0.1 eV, or by 0.3 for an early metal's d and 0.7 for a metal's p."}, "notes": ["Our DFT code projects the states on free atoms' orbitals, made orthogonal by Löwdin's method, and our own script averages over energy, so counts and shares are approximate.", "A shell's centre is the mean energy of the middle 80% of its filled states, over all its element's atoms, and its marks are the means around their 10% and 90% points. Its count includes its share of the bonds, so a formally empty shell has one too.", "Energies are from the Fermi level, and states are counted down to −12 eV, or −17 for In 5s and In 5p. A shell may have gaps between its marks, so its centre is a mean and needn't be a level. Weight in a distant band can pull a mark far out, and the centre too.", "Densities of states are of both spins, and are converged to about 5%, except beside narrow peaks and in dips. Those at the Fermi level are averaged over about 0.1 eV, so beside a steep edge they take in its tail.", "The rest of the states lies in shells that aren't named, such as most elements' outer s, or in no orbital, as between the atoms. Most metals' empty p shells aren't projected on, so their neighbours' counts and shares take in part of that weight.", "The empty d shell of Ca is projected on for the shares, and not for the counts.", "The d shell of Ca is wide enough to take in part of the neighbours' states, so its weight at the Fermi level can be too high.", "These states are calculated without spin–orbit coupling, which would split In 5p."], "structure": {"cell": {"a": 9.473}, "sites": [["Ca", "8c", 0.25, 0.25, 0.25], ["Cu", "2a", 0, 0, 0], ["In", "12d", 0.25, 0, 0.5], ["In", "12e", 0.2796, 0, 0]], "relaxed_in": "r²SCAN", "starting_structure": "a calculated one from the Alexandria database"}, "values": {"filled_shells": {"Cu 3d": {"electrons_per_atom": 9.7, "centre_eV": -3.57, "lower_mark_eV": -4.2, "upper_mark_eV": -2.9}, "In 5s": {"electrons_per_atom": 1.3, "centre_eV": -5.22, "lower_mark_eV": -8.3, "upper_mark_eV": -1.5}, "In 5p": {"electrons_per_atom": 2.2, "centre_eV": -2.79, "lower_mark_eV": -6.9, "upper_mark_eV": -0.5}}, "states_at_the_fermi_level_per_eV_per_atom": 0.44, "mean_states_per_eV_per_atom_in_ranges_from_the_fermi_level": {"−1.5 to 0 eV": 0.45, "−0.3 to 0 eV": 0.41, "0 to 0.3 eV": 0.41, "0 to 1.5 eV": 0.41}, "shares_at_the_fermi_level_percent": {"In 5p": 58, "Ca 3d": 24, "In 5s": 14, "Cu 3d": 1, "the rest": 4}, "states_at_the_fermi_level_per_eV_per_atom_of_its_element": {"Ca 3d": 0.44, "Cu 3d": 0.068, "In 5s": 0.086, "In 5p": 0.36}}, "ground_state": {"method": "r²SCAN", "program": "our DFT code", "energy_above_hull_meV_per_atom": 54, "magnetic_order": "none"}, "notes_on_the_results": {"notes": ["Within 1.5 eV of the Fermi level the density of states, per eV and atom and averaged over about 0.1 eV, is highest (0.67) at +1.00 eV. It stays above half of that from +0.83 to +1.48 eV. Within 1.5 eV of the Fermi level it is lowest (0.28) at +0.75 eV."]}, "run_times": {"this_property": ["Our DFT code, r²SCAN single point with density of states, 2 runs (17 atoms, 6×6×6 k-mesh, 10×10×10 k-mesh for the density of states): 25 to 27 s each on 16 vCPUs (AMD EPYC).", "Of these, the runs added for the analysis of the shells (methods run: r²SCAN) used 6.7 vCPU-minutes.", "Of these, the runs added for the analysis of the Fermi level (methods run: r²SCAN) used 7.2 vCPU-minutes.", "A calculation may also rest on runs that weren't added for it."]}}